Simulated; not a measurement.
{"series": "Guests making the same hops into vacancies of amorphous WSi₂: hop 3, between sites of W", "what_changes": "the guest", "about": "These values are gathered from the members' own records, and the series may have further members that aren't given here. A pair of members is compared in the methods that have both. The methods disagree on it if two put it in opposite orders, each by more than any stated margin, and it's otherwise too close to tell if one is within that margin. Signs are counted likewise. A percentage is null where the mean size is within the margin. Agreement between methods doesn't show that they're right.", "quantities": [{"quantity": "the energy of putting the guest on that site, against both elements, in eV", "methods_and_checks": ["Plane-wave PAW DFT, on paths that a learned potential proposed, in cells of 100 to 120 atoms that learned potentials quenched. The other methods are single points on them, and PBEsol's and RPBE's are scaled to their own volumes. This sort of host hasn't been checked. In metallic glasses, changes between guests in the main method's mean activation over the host's own atom missed those in measured activation energies of diffusion by 105% of their size. Sites differ, and one guest's barriers in one host scatter by a median 60% of their mean."], "members": [{"member": "Li", "r²SCAN": 0.05, "PBEsol": 0.17, "RPBE": 0.07}, {"member": "Be", "r²SCAN": 0.49, "PBEsol": 0.62, "RPBE": 0.49}, {"member": "B", "r²SCAN": 1.15, "PBEsol": 1.29, "RPBE": 1.2}, {"member": "Na", "PBEsol": 1.88, "RPBE": 1.84}, {"member": "Mg", "r²SCAN": 0.43, "PBEsol": 0.51, "RPBE": 0.45}, {"member": "Al", "r²SCAN": 0.18, "PBEsol": 0.25, "RPBE": 0.2}, {"member": "Si", "r²SCAN": 0.6, "PBEsol": 0.48, "RPBE": 0.58}, {"member": "P", "r²SCAN": 0.62, "PBEsol": 0.48, "RPBE": 0.66}, {"member": "K", "note": "With no vacancy beside it, the guest slid 1.0 Å off the site.", "r²SCAN": 2.88, "PBEsol": 3.11, "RPBE": 3.27}, {"member": "Ti", "r²SCAN": -1.52, "PBEsol": -1.4, "RPBE": -1.36}, {"member": "V", "r²SCAN": -0.84, "PBEsol": -0.72, "RPBE": -0.76}, {"member": "Cr"}, {"member": "Fe"}, {"member": "Co"}, {"member": "Ni"}, {"member": "Cu", "r²SCAN": 0.48, "PBEsol": 0.56, "RPBE": 0.48}, {"member": "Zn", "r²SCAN": 0.71, "PBEsol": 0.77, "RPBE": 0.74}, {"member": "Ga", "r²SCAN": 0.76, "PBEsol": 0.74, "RPBE": 0.78}, {"member": "Ge", "r²SCAN": 1.19, "PBEsol": 1.01, "RPBE": 1.12}, {"member": "Y", "r²SCAN": -0.22, "PBEsol": -0.32, "RPBE": -0.22}, {"member": "Zr", "r²SCAN": -1.33, "PBEsol": -1.29, "RPBE": -1.24}, {"member": "Nb", "r²SCAN": -1.03, "PBEsol": -0.93, "RPBE": -0.94}, {"member": "Mo", "r²SCAN": -0.41, "PBEsol": -0.38, "RPBE": -0.39}, {"member": "Ru", "r²SCAN": -0.61, "PBEsol": -0.49, "RPBE": -0.6}, {"member": "Rh", "r²SCAN": -0.96, "PBEsol": -0.87, "RPBE": -0.96}, {"member": "Pd", "r²SCAN": -0.33, "PBEsol": -0.33, "RPBE": -0.34}, {"member": "Ag", "r²SCAN": 1.19, "PBEsol": 1.15, "RPBE": 1.14}, {"member": "In", "r²SCAN": 1.24, "PBEsol": 1.36, "RPBE": 1.39}, {"member": "Sn", "r²SCAN": 1.41, "PBEsol": 1.44, "RPBE": 1.42}, {"member": "Sb", "r²SCAN": 1.79, "PBEsol": 1.7, "RPBE": 1.75}, {"member": "La", "r²SCAN": 0.28, "PBEsol": 0.41, "RPBE": 0.41}, {"member": "Hf", "r²SCAN": -1.29, "PBEsol": -1.22, "RPBE": -1.15}, {"member": "Ta", "r²SCAN": -0.89, "PBEsol": -0.8, "RPBE": -0.8}, {"member": "Re", "r²SCAN": -0.04, "PBEsol": 0.05, "RPBE": 0.02}, {"member": "Ir", "r²SCAN": -0.7, "PBEsol": -0.49, "RPBE": -0.58}, {"member": "Pt", "r²SCAN": -0.75, "PBEsol": -0.6, "RPBE": -0.68}, {"member": "Au", "r²SCAN": 0.64, "PBEsol": 0.62, "RPBE": 0.6}, {"member": "Bi", "r²SCAN": 2.67, "PBEsol": 2.48, "RPBE": 2.55}]}, {"quantity": "the guest's binding to the vacancy, positive where they attract, in eV", "methods_and_checks": ["Plane-wave PAW DFT, on paths that a learned potential proposed, in cells of 100 to 120 atoms that learned potentials quenched. The other methods are single points on them, and PBEsol's and RPBE's are scaled to their own volumes. This sort of host hasn't been checked. In metallic glasses, changes between guests in the main method's mean activation over the host's own atom missed those in measured activation energies of diffusion by 105% of their size. Sites differ, and one guest's barriers in one host scatter by a median 60% of their mean."], "members": [{"member": "Li", "r²SCAN": 0.38, "PBEsol": 0.3, "RPBE": 0.3}, {"member": "Be", "note": "Its record lists a doubt.", "r²SCAN": 0.18, "PBEsol": 0.09, "RPBE": 0.1}, {"member": "B", "note": "Its record lists a doubt.", "r²SCAN": 0.41, "PBEsol": 0.28, "RPBE": 0.33}, {"member": "Na", "note": "The guest's places with and without the vacancy are 1.5 Å apart, so the difference between two sites might count as binding."}, {"member": "Mg", "r²SCAN": 0.47, "RPBE": 0.42}, {"member": "Al", "note": "Its record lists a doubt.", "r²SCAN": -0.01, "PBEsol": -0.15, "RPBE": -0.08}, {"member": "Si", "note": "Its record lists a doubt.", "r²SCAN": 0.24, "PBEsol": 0.27, "RPBE": 0.28}, {"member": "P", "note": "Its record lists a doubt.", "r²SCAN": 0.75, "PBEsol": 0.61, "RPBE": 0.69}, {"member": "K", "note": "Its record lists a doubt.", "r²SCAN": 2.56, "PBEsol": 2.45, "RPBE": 2.42}, {"member": "Ti", "r²SCAN": -0.48, "RPBE": -0.42}, {"member": "V", "r²SCAN": -0.21, "PBEsol": -0.24, "RPBE": -0.2}, {"member": "Cr"}, {"member": "Fe"}, {"member": "Co"}, {"member": "Ni"}, {"member": "Cu", "note": "Its record lists a doubt.", "r²SCAN": 0.31, "PBEsol": 0.25, "RPBE": 0.21}, {"member": "Zn", "note": "Its record lists a doubt.", "r²SCAN": 0.31, "PBEsol": 0.25, "RPBE": 0.27}, {"member": "Ga", "note": "Its record lists a doubt.", "PBEsol": 0.36, "RPBE": 0.39}, {"member": "Ge", "note": "Its record lists a doubt.", "r²SCAN": 0.53, "PBEsol": 0.51, "RPBE": 0.51}, {"member": "Y", "note": "The guest's places with and without the vacancy are 1.5 Å apart, so the difference between two sites might count as binding."}, {"member": "Zr", "note": "The pair falls from its start with hardly any barrier, so that is no resting place."}, {"member": "Nb", "r²SCAN": -0.23, "PBEsol": -0.22, "RPBE": -0.2}, {"member": "Mo", "r²SCAN": 0.1, "PBEsol": 0.12, "RPBE": 0.11}, {"member": "Ru", "note": "The guest's places with and without the vacancy are 2.7 Å apart, so the difference between two sites would count as binding."}, {"member": "Rh", "r²SCAN": 0.67, "PBEsol": 0.62, "RPBE": 0.52}, {"member": "Pd", "r²SCAN": 0.62, "PBEsol": 0.63, "RPBE": 0.56}, {"member": "Ag", "note": "Its record lists a doubt.", "r²SCAN": 0.58, "PBEsol": 0.63, "RPBE": 0.58}, {"member": "In", "note": "Its record lists a doubt.", "r²SCAN": 0.5, "PBEsol": 0.58, "RPBE": 0.52}, {"member": "Sn", "note": "Its record lists a doubt.", "r²SCAN": 0.58, "PBEsol": 0.63, "RPBE": 0.59}, {"member": "Sb", "note": "Its record lists a doubt.", "r²SCAN": 0.75, "PBEsol": 0.82, "RPBE": 0.76}, {"member": "La", "note": "Its record lists a doubt.", "r²SCAN": 2.65, "PBEsol": 2.65, "RPBE": 2.54}, {"member": "Hf", "note": "The guest's places with and without the vacancy are 1.2 Å apart, so the difference between two sites might count as binding."}, {"member": "Ta", "r²SCAN": -0.3, "PBEsol": -0.29, "RPBE": -0.27}, {"member": "Re", "r²SCAN": 0.48, "PBEsol": 0.43, "RPBE": 0.42}, {"member": "Ir", "r²SCAN": 0.87, "PBEsol": 0.85, "RPBE": 0.79}, {"member": "Pt", "r²SCAN": 0.67, "PBEsol": 0.68, "RPBE": 0.6}, {"member": "Au", "note": "Its record lists a doubt.", "r²SCAN": 0.49, "PBEsol": 0.48, "RPBE": 0.43}, {"member": "Bi", "note": "Its record lists a doubt.", "r²SCAN": 1.01, "PBEsol": 1.09, "RPBE": 1.07}]}, {"quantity": "the hop's barrier, in eV", "methods_and_checks": ["Plane-wave PAW DFT, on paths that a learned potential proposed, in cells of 100 to 120 atoms that learned potentials quenched. The other methods are single points on them, and PBEsol's and RPBE's are scaled to their own volumes. This sort of host hasn't been checked. In metallic glasses, changes between guests in the main method's mean activation over the host's own atom missed those in measured activation energies of diffusion by 105% of their size. Sites differ, and one guest's barriers in one host scatter by a median 60% of their mean."], "members": [{"member": "Li", "note": "From both sites the guest relaxed to within 1 Å of one place, so it makes no hop between them."}, {"member": "Be", "note": "Its record lists a doubt.", "r²SCAN": 0.93, "PBEsol": 0.88, "RPBE": 0.87}, {"member": "B", "note": "Its record lists a doubt.", "r²SCAN": 1.06, "PBEsol": 1.05, "RPBE": 0.98}, {"member": "Na", "note": "From both sites the guest relaxed to within 1 Å of one place, so it makes no hop between them."}, {"member": "Mg", "note": "From both sites the guest relaxed to within 1 Å of one place, so it makes no hop between them."}, {"member": "Al", "note": "Its record lists a doubt.", "r²SCAN": 0.87, "PBEsol": 0.68, "RPBE": 0.68}, {"member": "Si", "note": "Its record lists a doubt.", "r²SCAN": 1.18, "PBEsol": 1.38, "RPBE": 1.18}, {"member": "P", "note": "Its record lists a doubt.", "r²SCAN": 1.1, "PBEsol": 1.22, "RPBE": 1.01}, {"member": "K", "note": "From both sites the guest relaxed to within 1 Å of one place, so it makes no hop between them."}, {"member": "Ti", "r²SCAN": 0.69, "PBEsol": 0.66, "RPBE": 0.59}, {"member": "V", "r²SCAN": 1.11, "PBEsol": 1.29, "RPBE": 1.11}, {"member": "Cr"}, {"member": "Fe"}, {"member": "Co"}, {"member": "Ni"}, {"member": "Cu", "note": "Its record lists a doubt.", "r²SCAN": 0.7, "PBEsol": 0.99, "RPBE": 0.76}, {"member": "Zn", "note": "Its record lists a doubt.", "r²SCAN": 0.67, "PBEsol": 0.73, "RPBE": 0.57}, {"member": "Ga", "note": "Its record lists a doubt.", "r²SCAN": 0.85, "PBEsol": 0.8, "RPBE": 0.77}, {"member": "Ge", "note": "Its record lists a doubt.", "r²SCAN": 0.68, "PBEsol": 0.58, "RPBE": 0.51}, {"member": "Y", "note": "From both sites the guest relaxed to within 1 Å of one place, so it makes no hop between them."}, {"member": "Zr", "note": "The guest hardly rests at its start, as its path rises by under 0.05 eV, on the band or in the single points."}, {"member": "Nb", "r²SCAN": 0.94, "PBEsol": 0.91, "RPBE": 0.85}, {"member": "Mo", "r²SCAN": 1.34, "PBEsol": 1.52, "RPBE": 1.39}, {"member": "Ru", "note": "Its record lists a doubt.", "r²SCAN": 1.87, "PBEsol": 1.61, "RPBE": 1.58}, {"member": "Rh", "r²SCAN": 1.22, "PBEsol": 1.5, "RPBE": 1.24}, {"member": "Pd", "r²SCAN": 0.97, "PBEsol": 1.19, "RPBE": 0.98}, {"member": "Ag", "note": "Its record lists a doubt.", "r²SCAN": 0.58, "PBEsol": 0.69, "RPBE": 0.61}, {"member": "In", "note": "From both sites the guest relaxed to within 1 Å of one place, so it makes no hop between them."}, {"member": "Sn", "note": "Its record lists a doubt.", "r²SCAN": 0.73, "PBEsol": 0.72, "RPBE": 0.67}, {"member": "Sb", "note": "Its record lists a doubt.", "r²SCAN": 0.87, "PBEsol": 0.69, "RPBE": 0.74}, {"member": "La", "note": "From both sites the guest relaxed to within 1 Å of one place, so it makes no hop between them."}, {"member": "Hf", "note": "Its record lists a doubt.", "PBEsol": 0.13, "RPBE": 0.2}, {"member": "Ta", "r²SCAN": 1.16, "PBEsol": 1.12, "RPBE": 1.03}, {"member": "W", "r²SCAN": 1.42, "PBEsol": 1.6, "RPBE": 1.46}, {"member": "Re", "r²SCAN": 1.54, "RPBE": 1.54}, {"member": "Ir", "r²SCAN": 1.22, "PBEsol": 1.28, "RPBE": 1.17}, {"member": "Pt", "r²SCAN": 1.09, "PBEsol": 1.31, "RPBE": 1.07}, {"member": "Au", "note": "Its record lists a doubt.", "r²SCAN": 0.8, "PBEsol": 0.74, "RPBE": 0.64}, {"member": "Bi", "note": "Its record lists a doubt.", "r²SCAN": 0.5, "RPBE": 0.51}]}, {"quantity": "the energy of forming the vacancy beside the guest and making the hop, over that for the host's own atom, in eV", "methods_and_checks": ["Plane-wave PAW DFT, on paths that a learned potential proposed, in cells of 100 to 120 atoms that learned potentials quenched. The other methods are single points on them, and PBEsol's and RPBE's are scaled to their own volumes. This sort of host hasn't been checked. In metallic glasses, changes between guests in the main method's mean activation over the host's own atom missed those in measured activation energies of diffusion by 105% of their size. Sites differ, and one guest's barriers in one host scatter by a median 60% of their mean."], "members": [{"member": "Li", "note": "From both sites the guest relaxed to within 1 Å of one place, so it makes no hop between them."}, {"member": "Be", "note": "Its record lists a doubt.", "r²SCAN": -0.67, "PBEsol": -0.8, "RPBE": -0.69}, {"member": "B", "note": "Its record lists a doubt.", "r²SCAN": -0.77, "PBEsol": -0.82, "RPBE": -0.81}, {"member": "Na", "note": "From both sites the guest relaxed to within 1 Å of one place, so it makes no hop between them."}, {"member": "Mg", "note": "From both sites the guest relaxed to within 1 Å of one place, so it makes no hop between them."}, {"member": "Al", "note": "Its record lists a doubt.", "r²SCAN": -0.54, "PBEsol": -0.76, "RPBE": -0.71}, {"member": "Si", "note": "Its record lists a doubt.", "r²SCAN": -0.48, "PBEsol": -0.49, "RPBE": -0.56}, {"member": "P", "note": "Its record lists a doubt.", "r²SCAN": -1.08, "PBEsol": -1.0, "RPBE": -1.14}, {"member": "K", "note": "From both sites the guest relaxed to within 1 Å of one place, so it makes no hop between them."}, {"member": "Ti", "r²SCAN": -0.26, "PBEsol": -0.5, "RPBE": -0.45}, {"member": "V", "r²SCAN": -0.1, "PBEsol": -0.07, "RPBE": -0.14}, {"member": "Cr"}, {"member": "Fe"}, {"member": "Co"}, {"member": "Ni"}, {"member": "Cu", "note": "Its record lists a doubt.", "r²SCAN": -1.03, "PBEsol": -0.85, "RPBE": -0.92}, {"member": "Zn", "note": "Its record lists a doubt.", "r²SCAN": -1.06, "PBEsol": -1.12, "RPBE": -1.16}, {"member": "Ga", "note": "Its record lists a doubt.", "r²SCAN": -1.01, "PBEsol": -1.16, "RPBE": -1.08}, {"member": "Ge", "note": "Its record lists a doubt.", "r²SCAN": -1.27, "PBEsol": -1.53, "RPBE": -1.47}, {"member": "Y", "note": "From both sites the guest relaxed to within 1 Å of one place, so it makes no hop between them."}, {"member": "Zr", "note": "The guest hardly rests at its start, as its path rises by under 0.05 eV, on the band or in the single points."}, {"member": "Nb", "r²SCAN": -0.26, "PBEsol": -0.46, "RPBE": -0.41}, {"member": "Mo", "r²SCAN": -0.19, "PBEsol": -0.2, "RPBE": -0.18}, {"member": "Ru", "note": "The guest's places with and without the vacancy are 2.7 Å apart, so the difference between two sites would count as binding."}, {"member": "Rh", "r²SCAN": -0.87, "PBEsol": -0.72, "RPBE": -0.74}, {"member": "Pd", "r²SCAN": -1.08, "PBEsol": -1.04, "RPBE": -1.05}, {"member": "Ag", "note": "Its record lists a doubt.", "r²SCAN": -1.42, "PBEsol": -1.54, "RPBE": -1.44}, {"member": "In", "note": "From both sites the guest relaxed to within 1 Å of one place, so it makes no hop between them."}, {"member": "Sn", "note": "Its record lists a doubt.", "r²SCAN": -1.28, "PBEsol": -1.51, "RPBE": -1.38}, {"member": "Sb", "note": "Its record lists a doubt.", "r²SCAN": -1.3, "RPBE": -1.48}, {"member": "La", "note": "From both sites the guest relaxed to within 1 Å of one place, so it makes no hop between them."}, {"member": "Hf", "note": "The guest's places with and without the vacancy are 1.2 Å apart, so the difference between two sites might count as binding."}, {"member": "Ta", "r²SCAN": 0.03, "PBEsol": -0.19, "RPBE": -0.16}, {"member": "Re", "r²SCAN": -0.36, "PBEsol": -0.31, "RPBE": -0.33}, {"member": "Ir", "r²SCAN": -1.07, "PBEsol": -1.18, "RPBE": -1.08}, {"member": "Pt", "r²SCAN": -1.01, "PBEsol": -0.97, "RPBE": -0.99}, {"member": "Au", "note": "Its record lists a doubt.", "r²SCAN": -1.11, "PBEsol": -1.34, "RPBE": -1.25}, {"member": "Bi", "note": "Its record lists a doubt.", "r²SCAN": -1.93, "PBEsol": -2.25, "RPBE": -2.02}]}]}